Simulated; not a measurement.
{"formula": "NaBa3Ru2O9", "space_group": "P6_3/mmc", "property": "band gap", "method": {"name": "HSE06, without phonons or spin–orbit coupling", "program": "dft", "known_error": "In our tests HSE06 left no gap in two magnets that are measured to have one of about 1 eV or more."}, "notes": ["The calculation keeps the crystal's symmetry, so it could miss a gap that needs orbitals or charges to order, or atoms to pair.", "Spin–orbit coupling, which is left out, can open a gap in a partly filled 4d or 5d shell.", "The remaining notes are on the crystal's structure and ground state.", "Without a U, r²SCAN can turn an insulating oxide or halide with moments into a metal.", "r²SCAN can give a metal moments that are too large, or that the real one lacks, and can choose the wrong order."], "caution": "The crystal's structure or ground state is in some doubt; see the notes after the results.", "values": {"band_gap_eV": 0.0}, "structure": {"cell": {"a": 5.865, "c": 14.484}, "sites": [["Na", "2a", 0, 0, 0], ["Ba", "2b", 0, 0, 0.25], ["Ba", "4f", "1/3", "2/3", 0.0913], ["Ru", "4f", "1/3", "2/3", 0.6549], ["O", "6h", 0.5174, 0.0348, 0.25], ["O", "12k", 0.1774, 0.3548, 0.5899]], "relaxed_in": "r²SCAN", "starting_structure": "a measured one from the Crystallography Open Database"}, "ground_state": {"method": "r²SCAN", "program": "dft", "energy_above_hull_meV_per_atom": 0, "band_gap_eV": 0.0, "magnetic_order": "antiferromagnetic"}, "notes_on_the_results": {"notes": ["The bands touch, cross or nearly do, so any gap is under 0.05 eV.", "The band edges aren't followed once the gap has closed, so how far the bands overlap or have crossed is unknown.", "The remaining notes are on the crystal's structure and ground state.", "The Ru ions lie on a symmetry axis and, by a rough count from the net moment, may have their d level partly filled. Uniform strains that split it led to no clearly lower state, but no run started from a Jahn–Teller distortion that alternates from ion to ion. So r²SCAN could have missed a gap that needs such a distortion, or an order of the orbitals or charges.", "The ground state's Fermi level lies about 0.1 eV below a gap of about 0.9 eV, with 2 holes between them for every 30 atoms.", "The ground state leaves out spin–orbit coupling, which is strong on Ru, and can change or remove the moments, and with them the order and any gap."]}, "run_times": {"this_property": ["HSE06 single point with band energies, 2 runs (30 atoms, 50 k-points, bands at 4 k-points, spin-polarised): 5.2 to 5.8 min each on 32 vCPUs (AMD EPYC).", "PBEsol+U single point, 6 runs (30 atoms, 9 k-points, spin-polarised): 27 to 38 s each on 4 vCPUs, summing to 3.3 min.", "PBEsol+U search for the lowest filling of the orbitals (30 atoms, 9 k-points, spin-polarised, light settings): 18 s on 4 vCPUs (AMD EPYC).", "Together these used 6.1 vCPU-hours."]}}